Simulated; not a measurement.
{"title": "The resistivity that dilute La adds to Nb", "method": "Plane-wave PAW DFT in our DFT code, at 570 eV with a Fermi–Dirac smearing of 0.1 eV. In a small cell of 64 sites, r²SCAN relaxed each defect from one or more shaken starts with no symmetry, and the lowest end was searched for lower electronic and magnetic states in each functional but LAK, which is run without spin, and only where r²SCAN finds no moment. A moment that gains under 0.01 eV is dropped. That form, and up to two within 0.2 eV of it, were then relaxed with their symmetry held in a large cell of 216 sites at the crystal's own lattice, which chose between them. The resistivity is that of a lone defect in the infinite metal, to all orders in the large cell's self-consistent potential (on 4×4×4 k-points), and is averaged over its equivalent sites and orientations. One at.% is one defect for each 100 of the crystal's atoms. PBEsol, RPBE and LAK take the same structure, scaled to their own volume of the crystal. It's the cold, dilute limit, with no phonons, clusters or Kondo effect, and with no spin–orbit coupling unless that is named.", "our tests": "In our r²SCAN tests on about ten symmetric defects in six good metals, a denser mesh or a smearing of 0.04 eV changed the resistivity by at most 2%, and a cell of half the size by at most 4% (or 5% for one very weak scatterer). On 28 impurities' places, about twice as many fresh starts of the same kinds found nothing lower by more than about 0.01 eV, but other kinds of start often did. The functionals' spread is no bound on the error. Where H, B, C, N, O, F, P, S, Cl or Ar stands for a host atom, it was also searched from farther off that site. That found a lower form or pair at about one site in five, as their records say. Other guests had that search only in a few roomy hosts. About 600 of the searched sites also had a wider search in VASP, which led to a still lower form or pair at about 4% of them, so some of the rest probably have one too.", "lab check": "This method passed its lab check on elemental metals. The main method differed from the measured residual resistivities of 67 solutes and vacancies, in 12 elemental metals, by 30% on average, where our limit for passing is 35%. The 6 vacancies were off by a factor of 1.6 on average (5 too high), and the 12 solutes in cobalt by a factor of 1.6 on average (11 too low). The worst was a magnetic solute, too low by a factor of 4.9 in r²SCAN, but within a quarter in three other functionals. The main method differed from 6 less certain values, among them Ru's only two, by a factor of 2.3 on average. We found no measurement for Rh, Ir or a compound.", "host": {"formula": "Nb", "structure": "bcc", "space group": "Im-3m (229)", "a, b and c in r²SCAN, Å": [3.304, 3.304, 3.304]}, "defects": [{"defect": "La on the Nb site", "the added resistivity in the dilute limit, in µΩ·cm per at.%, as a mean over directions": {"r²SCAN": 4.66, "PBEsol": 4.33, "RPBE": 4.49, "LAK": 5.18}, "the methods' range, as % of their mean": 18, "that resistivity from the small cell, in r²SCAN": {"relaxed": 4.66, "with the host's atoms left on their sites": 3.62}, "the relaxed defect, in r²SCAN": {"nearest atoms' distances from it, Å (and those of their sites in the perfect crystal)": ["8 Nb at 2.96 (2.86)", "6 Nb at 3.36 (3.30)"], "largest move of a host atom, Å": 0.1, "swelling of the crystal at a fixed number of sites, Å³, from the stress": 8.9, "Bader charge, e": 0.17}, "search": {"starts": 1}}], "series": ["The resistivity of La in place of an atom in conductors for wiring", "The resistivity of foreign atoms on the Nb site of Nb"], "structures, in r²SCAN": {"crystal": {"primitive vectors, Å": [[-1.6522, 1.6522, 1.6522], [1.6522, -1.6522, 1.6522], [1.6522, 1.6522, -1.6522]], "atoms, Å": ["Nb 0 0 0"], "supercell, in primitive vectors": [[6, 0, 0], [0, 6, 0], [0, 0, 6]]}, "La on the Nb site": {"place in the crystal, Å": [0.0, 0.0, 0.0], "nearest atoms, from there": ["La 0 0 0", "Nb 1.71 1.71 -1.71", "Nb -1.71 -1.71 1.71", "Nb 1.71 -1.71 1.71", "Nb -1.71 1.71 -1.71", "Nb -1.71 1.71 1.71", "Nb 1.71 1.71 1.71", "Nb 1.71 -1.71 -1.71", "Nb -1.71 -1.71 -1.71", "Nb 3.358 0 0", "Nb -3.358 0 0", "Nb 0 3.358 0", "Nb 0 0 3.358", "Nb 0 -3.358 0", "Nb 0 0 -3.358", "Nb 0 -3.315 3.315", "Nb 0 3.315 -3.315", "Nb -3.315 0 3.315", "Nb 3.315 3.315 0", "Nb 3.315 0 3.315", "Nb -3.315 3.315 0", "Nb 0 3.315 3.315", "Nb 0 -3.315 -3.315", "Nb 3.315 0 -3.315", "Nb 3.315 -3.315 0", "Nb -3.315 0 -3.315", "Nb -3.315 -3.315 0"]}}, "run_times": ["r²SCAN relaxation of the perfect crystal in our DFT code (1 atoms): 4 s on 8 vCPUs (AMD EPYC).", "r²SCAN relaxations from several starts, without symmetry, in our DFT code (64 atoms): 887 s on 16 vCPUs (Intel Xeon 6975P-C).", "r²SCAN search for lower electronic states in our DFT code (64 atoms): 789 s on 16 vCPUs (AMD EPYC 9755).", "PBEsol stresses of the perfect crystal, for its volume, in our DFT code (1 atoms): 7 s on 8 vCPUs (AMD EPYC).", "PBEsol search for lower electronic states in our DFT code (64 atoms): 201 s on 16 vCPUs (Intel Xeon 6975P-C).", "RPBE stresses of the perfect crystal, for its volume, in our DFT code (1 atoms): 7 s on 8 vCPUs (AMD EPYC).", "RPBE search for lower electronic states in our DFT code (64 atoms): 264 s on 16 vCPUs (Intel Xeon 6975P-C).", "r²SCAN relaxation in our DFT code (216 atoms): 405 s on 16 vCPUs (AMD EPYC 9755).", "r²SCAN residual resistivity in our DFT code, in which at least one calculation stopped for want of memory: 376 s on 16 vCPUs (Intel Xeon).", "r²SCAN residual resistivity in our DFT code (216 atoms): 602 s on 32 vCPUs (Intel Xeon).", "PBEsol residual resistivity in our DFT code, in which at least one calculation stopped for want of memory: 666 s on 16 vCPUs (AMD EPYC 9755).", "PBEsol residual resistivity in our DFT code (216 atoms): 585 s on 32 vCPUs (Intel Xeon).", "RPBE residual resistivity in our DFT code, in which at least one calculation stopped for want of memory: 775 s on 16 vCPUs (AMD EPYC 9755).", "RPBE residual resistivity in our DFT code (216 atoms): 932 s on 32 vCPUs (AMD EPYC 9755).", "LAK stresses of the perfect crystal, for its volume, in our DFT code (1 atoms): 10 s on 8 vCPUs (AMD EPYC).", "LAK residual resistivity in our DFT code, in which at least one calculation stopped for want of memory: 172 s on 16 vCPUs (Intel Xeon).", "LAK residual resistivity in our DFT code (216 atoms): 1,322 s on 32 vCPUs (AMD EPYC 9755).", "r²SCAN residual resistivity in our DFT code, 2 runs (64 atoms): 102 to 144 s each on 16 vCPUs (AMD EPYC 9755, Intel Xeon).", "r²SCAN single point on the perfect supercell in our DFT code, 2 runs (64 to 216 atoms): 40 to 60 s each on 16 vCPUs (AMD EPYC, Intel Xeon).", "PBEsol single point on the perfect supercell in our DFT code (216 atoms): 57 s on 16 vCPUs (AMD EPYC).", "RPBE single point on the perfect supercell in our DFT code (216 atoms): 57 s on 16 vCPUs (AMD EPYC).", "r²SCAN stresses of the perfect crystal, for its volume, in our DFT code (1 atoms): 8 s on 8 vCPUs (AMD EPYC)."]}